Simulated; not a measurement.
{"formula": "ZrRhP", "space_group": "Pnma", "property": "Raman spectrum", "method": {"name": "harmonic modes at Γ, from force constants by perturbation theory in r²SCAN", "program": "The DFT code, with our own scripts for the modes and their symmetries", "known_error": "In our tests on 8 metals, half of 23 measured Raman lines were met within 2.1%, but three were 13 to 15% off."}, "notes": ["Only a few kinds of bond are examined in naming a mode's motion, so it may also stretch others.", "The lines' areas aren't calculated.", "The k-points can move a metal's low modes far: in our tests a denser mesh raised one by half in one metal, and made a large imaginary one real in another."], "caution": "Some of these results are doubtful; see the notes after them.", "values": {"lines_allowed_by_symmetry": 18, "strongest_line_cm-1": null, "strongest_line_percent_of_area": null, "strongest_line_efficiency_1e-9_per_cm_per_sr": null, "total_efficiency_1e-9_per_cm_per_sr": null, "lines": [{"frequency_cm-1": 143, "symmetry": "B2g", "kinetic_energy_and_motion": "Rh 89%"}, {"frequency_cm-1": 146, "symmetry": "Ag", "kinetic_energy_and_motion": "Rh 93%"}, {"frequency_cm-1": 148, "symmetry": "B1g", "kinetic_energy_and_motion": "Zr 89%"}, {"frequency_cm-1": 154, "symmetry": "B1g", "kinetic_energy_and_motion": "Rh 91%"}, {"frequency_cm-1": 161, "symmetry": "B3g", "kinetic_energy_and_motion": "Rh 89%"}, {"frequency_cm-1": 161, "symmetry": "Ag", "kinetic_energy_and_motion": "Zr 80%"}, {"frequency_cm-1": 173, "symmetry": "B2g", "kinetic_energy_and_motion": "Rh 91%"}, {"frequency_cm-1": 177, "symmetry": "B3g", "kinetic_energy_and_motion": "Zr 95%"}, {"frequency_cm-1": 177, "symmetry": "Ag", "kinetic_energy_and_motion": "Zr 52%, Rh 36%"}, {"frequency_cm-1": 190, "symmetry": "Ag", "kinetic_energy_and_motion": "Rh 57%, Zr 39%"}, {"frequency_cm-1": 191, "symmetry": "B2g", "kinetic_energy_and_motion": "Zr 74%, Rh 15%"}, {"frequency_cm-1": 221, "symmetry": "B2g", "kinetic_energy_and_motion": "Zr 98%"}, {"frequency_cm-1": 328, "symmetry": "Ag", "kinetic_energy_and_motion": "P 90%; stretches Rh–P"}, {"frequency_cm-1": 329, "symmetry": "B2g", "kinetic_energy_and_motion": "P 98%"}, {"frequency_cm-1": 332, "symmetry": "Ag", "kinetic_energy_and_motion": "P 78%, Zr 21%"}, {"frequency_cm-1": 343, "symmetry": "B3g", "kinetic_energy_and_motion": "P 93%; stretches Rh–P"}, {"frequency_cm-1": 360, "symmetry": "B1g", "kinetic_energy_and_motion": "P 84%; stretches Rh–P"}, {"frequency_cm-1": 363, "symmetry": "B2g", "kinetic_energy_and_motion": "P 85%; stretches Rh–P"}], "optical_modes_by_where_symmetry_allows_them": {"Raman": "6Ag + 3B1g + 6B2g + 3B3g", "infrared": "5B1u + 2B2u + 5B3u", "neither Raman nor infrared": "3Au"}}, "structure": {"cell": {"a": 6.517, "b": 3.799, "c": 7.407}, "sites": [["Zr", "4c", 0.0267, 0.25, 0.1807], ["Rh", "4c", 0.1436, 0.25, 0.5626], ["P", "4c", 0.2605, 0.25, 0.878]], "relaxed_in": "r²SCAN", "starting_structure": "a calculated one from the Materials Project"}, "ground_state": {"method": "r²SCAN", "program": "dft", "energy_above_hull_meV_per_atom": 0, "magnetic_order": "none"}, "notes_on_the_results": {"notes": ["In r²SCAN the crystal has no gap, so any laser would be in resonance.", "A separate calculation of its harmonic spectrum, by frozen waves, found no imaginary mode at its own wavevectors.", "The remaining notes are on the crystal's structure and ground state.", "The ground state's bands, in r²SCAN, touch or overlap only slightly, and that functional can close a real gap."]}, "run_times": {"this_property": ["r²SCAN DFPT Γ-point phonons with their ground state (12 atoms, 500 k-points): 16 min on 16 vCPUs (AMD EPYC)."]}}